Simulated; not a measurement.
{"formula": "LaPO4", "space_group": "P2_1/c", "property": "the electronic and static permittivities, Born charges and optical vibrations at Γ", "method": {"name": "the dielectric response, starting from the crystal as relaxed in BLYP", "program": "our DFT code", "run_in": "BLYP", "as_run": ["Our DFT code calculated the response to a field and the vibrations at Γ by perturbation theory in BLYP, for the relaxed crystal."], "by_quantity": ["birefringence: BLYP, of the electrons alone, at long wavelengths; in size", "refractive index: BLYP, of the electrons alone, at long wavelengths"], "in_general": "Perturbation theory gives the electronic permittivity and, except in most magnets, the Born charges. Where it can't take the ground state's functional, another stands in. Harmonic vibrations give the ions' part. Against measurements, r²SCAN's electronic permittivity was typically 5% off (HSE06's 2%), at worst 31% high or 66% low, and the top frequency 3%. Across 120 crystals, r²SCAN's static permittivity was typically 4% off below 20, and 21% above. Our DFT code gives the electrons' response and force constants. A repeat uses VASP. Our own scripts take slopes where runs give only forces or Berry phases, impose symmetry and sum rules, find the modes, and apply Gonze and Lee's formulas."}, "notes": ["Our DFT code calculated the response to a field and the vibrations at Γ by perturbation theory in BLYP, for the relaxed crystal."], "values": {"electronic_permittivity": 3.45, "static_permittivity": 13.9, "refractive_index": 1.857, "birefringence": 0.071, "lowest_optical_vibration_at_Γ_in_cm⁻¹": 79, "highest_vibration_at_Γ_without_the_longitudinal_shift_in_cm⁻¹": 1018, "highest_vibration_at_Γ_with_the_longitudinal_shift_in_cm⁻¹": 1094}, "structure": {"cell": {"a": 6.628, "b": 7.227, "c": 8.418, "beta": 125.8}, "sites": [["La", "4e", 0.19, 0.1578, 0.2865], ["P", "4e", 0.3054, 0.6602, 0.1964], ["O", "4e", 0.1182, 0.6733, 0.6194], ["O", "4e", 0.1898, 0.5066, 0.2497], ["O", "4e", 0.3343, 0.6005, 0.0326], ["O", "4e", 0.4254, 0.2109, 0.1295]], "relaxed_in": "BLYP", "starting_structure": "a measured one from the Crystallography Open Database"}, "notes_on_the_results": {"notes": ["Electronic permittivity ε∞, with the ions held: 3.37 along b, and from 3.36 to 3.62 in the plane of a and c, with a mean of 3.45. Well below the gap and above the vibrations, the mean gives a refractive index of 1.857, and the birefringence is 0.071.", "Born charges in e, as means over directions: La +4.24, P +3.60 (principal values +3.23, +3.38 and +4.20), O1 −1.97 (principal values −2.63, −1.74 and −1.54), O2 −1.97 (principal values −2.92, −1.96 and −1.03), O3 −1.97 (principal values −2.84, −1.88 and −1.20), O4 −1.93 (principal values −2.81, −1.97 and −1.02).", "Static permittivity, with the ions free and the cell held: 13.2 along b, and from 13.5 to 14.9 in the plane of a and c, with a mean of 13.9. Of the 10.5 that the ions add to the mean, 1.89 comes from the vibration at 180 cm⁻¹ (kinetic energy 52% O and 43% La), 1.79 from that at 141 cm⁻¹ (58% O, 30% La and 12% P) and 1.16 from that at 154 cm⁻¹ (75% O and 16% La). The lowest vibration that adds 0.1 or more is at 86 cm⁻¹ (84% La and 13% O), and adds 0.18. The polar vibrations' mean frequency, weighted by what each adds and taken over inverse squares, is 156 cm⁻¹.", "Optical vibrations at Γ, without the longitudinal shift, run from 79 to 1018 cm⁻¹, and number 69. The lowest one's kinetic energy is 85% La and 11% O, and the highest one's 57% O and 43% P. With the field that a long polar wave brings, the highest frequency in any direction is 1094 cm⁻¹."]}, "run_times": {"this_calculation": ["Our DFT code, BLYP DFPT Γ-point phonons, permittivity and Born charges with their ground state (24 atoms, 36 k-points): 3.0 min on 16 vCPUs (AMD EPYC)."]}}